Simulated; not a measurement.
{"formula": "MoSi2", "space_group": "P6_222", "property": "point defect", "of": {"defect": "Si vacancy"}, "method": {"name": "HSE06 supercell at one k-point, with the atoms relaxed from where r²SCAN left them after a search in PBEsol, and corrected for its size, with r²SCAN's changes of energy in a larger supercell of 162 atoms", "program": "VASP 6.6.1, with our DFT code for the band gap and the permittivities, and pydefect 0.10.1 for the correction", "known_error": "This sort of defect wasn't checked systematically, but donors' levels deeper than 0.1 eV were 0.3 eV from measured ones on average, and anion vacancies' 0.5 eV; those tests had no larger supercell and no relaxation in the hybrid."}, "notes": ["Charges from +2 to −4 were calculated, in a supercell of 72 atoms whose images lie 10.3 Å apart. There, at one mean-value k-point, away from Γ, VASP relaxed ten defect structures with PBEsol, and then, with r²SCAN, the best at each charge that the defect held. A relaxation stops, often at its first step in the second functional, once it is predicted to gain under 4 meV more in the first or 8 meV in the second, and that gain is counted. One that runs out of steps may have up to 50 meV left. The size correction (after Kumagai and Oba) uses a static permittivity of 47 to 55 by axis.", "The remaining notes are on the crystal's structure and ground state.", "A real form can lie above another if it is made at high pressure or temperature. DFT can also misrank two forms, as r²SCAN puts rutile above anatase, and hcp Co above bcc.", "In an intermetallic compound, boride, carbide or silicide of a transition metal, the gap in r²SCAN can be too wide as well as too narrow."], "caution": "Some of these results are doubtful; see the notes after them.", "structure": {"cell": {"a": 4.584, "c": 6.576}, "sites": [["Mo", "3c", 0.5, 0, 0], ["Si", "6i", 0.1639, 0.3278, 0]], "relaxed_in": "r²SCAN", "starting_structure": "a calculated one from the Materials Project"}, "values": {"host_band_gap_eV": 0.54, "stable_charges": null, "transition_levels": [{"charges": "0/-1", "above_valence_band_eV": null, "below_conduction_band_eV": null}, {"charges": "-1/-2", "above_valence_band_eV": null, "below_conduction_band_eV": null}, {"charges": "-2/-3", "above_valence_band_eV": null, "below_conduction_band_eV": null}, {"charges": "-3/-4", "above_valence_band_eV": null, "below_conduction_band_eV": null}]}, "ground_state": {"method": "r²SCAN", "program": "our DFT code", "energy_above_hull_meV_per_atom": 30, "magnetic_order": "none"}, "notes_on_the_results": {"notes": ["VASP then relaxed the perfect cell and one of the defect's structures in HSE06, on the same lattice. The perfect cell's atoms hardly moved. The valence-band top is the perfect cell's highest level, moved by r²SCAN's step from its k-point to the true top, and the gap of 0.5 eV is HSE06's by our DFT code.", "With r²SCAN, VASP also relaxed the states that are stable or nearly so in a larger supercell, of 162 atoms whose images lie 13.2 Å apart, and corrected them likewise. That changed their energies by +0.05 eV at −4. HSE06 wasn't run in that cell, and its energies at those charges are given the same changes.", "As the Fermi level rises through the gap, the defect's charge seems to go from 0 to −1, then −2, then −3, then −4. (0/−1) isn't settled: at a charge of 0, a further hole may well be held like the one before it, but this method can't show by how much. (−1/−2) isn't settled: at a charge of −1, a further hole may well be held like the one before it, but this method can't show by how much. (−2/−3) isn't settled: at a charge of −2, a further hole may well be held like the one before it, but this method can't show by how much. (−3/−4) isn't settled: at a charge of −3, its hole might trap itself in so polar a crystal, and no distortion that would trap it was calculated. It isn't known whether the defect can turn positive.", "Counting from the valence-band top, the study from r²SCAN's energies, in the same gap, has (0/−1) not settled; (−1/−2) not settled; (−2/−3) not settled; (−3/−4) not settled. Not all of that study's levels are settled.", "At a charge of −4, its 5 nearest Si (at first 2.55 to 2.67 Å away) move about 0.2 Å inwards, and its 5 nearest Mo (at first 2.57 to 2.67 Å away) move about 0.1 Å outwards.", "The defect's own relaxation in HSE06 gained 0.00 eV at −4.", "The remaining notes are on the crystal's structure and ground state.", "The crystal lies 30 meV per atom above another structure of this formula, a measured one (COD 1010282) in space group I4/mmm."]}, "run_times": {"this_property": ["Our DFT code, r²SCAN single point (9 atoms, 100 k-points): 3 s on 4 vCPUs (Intel Xeon 6975P-C).", "Our DFT code, HSE06 single point with band energies (9 atoms, 144 k-points, bands at 1 k-point): 24 s on 16 vCPUs (AMD EPYC).", "Our DFT code, r²SCAN single point with band energies (9 atoms, 245 k-points, bands at 4 k-points): 6 s on 4 vCPUs (AMD EPYC).", "Our DFT code, r²SCAN DFPT Γ-point phonons, permittivity and Born charges with their ground state (9 atoms, 384 k-points, 1,152-point k-mesh for the density and further k-points of its own for the field's response): 2.8 min on 4 vCPUs (Intel Xeon Platinum 8488C).", "pydefect, finite-size charge corrections, 11 runs: 2 to 3 s each on 4 vCPUs (AMD EPYC), summing to 24 s.", "Its runs, timed or not, include those on the perfect crystal, and the semilocal search for the defect's structures."]}}